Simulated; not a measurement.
{"formula": "La5GeS4", "space_group": "I4/m", "property": "plasma frequency and Fermi velocity", "method": {"name": "r²SCAN+rVV10", "program": "The DFT code and BoltzTraP2 26.3.1", "known_error": "In our tests on 28 metals, its plasma frequencies missed the measured ones by 13% in the median and were mostly too high, most of all in the magnets Fe and FeSn, at 1.7 and 2.6 times the measured."}, "notes": ["BoltzTraP2 interpolated the bands from 352 irreducible k-points. The sums over the Fermi surface are at 300 K, without spin–orbit coupling. The plasma frequency is Drude's, unscreened. All electrons are taken to have one mean free path λ, which isn't calculated. Correlations that make electrons heavier are left out."], "values": {"plasma_frequency_eV": 4.21, "rms_fermi_velocity_1e5_m_per_s": 6.55, "resistivity_times_mean_free_path_1e-16_ohm_m2": 18.6, "lowest_plasma_frequency_eV": 4.03, "highest_plasma_frequency_eV": 4.56, "resistivity_times_mean_free_path_along_best_axis_1e-16_ohm_m2": 16.0, "resistivity_times_mean_free_path_along_worst_axis_1e-16_ohm_m2": 20.3}, "structure": {"cell": {"a": 9.42, "c": 5.946}, "sites": [["La", "2a", 0, 0, 0], ["La", "8h", 0.1987, 0.399, 0], ["Ge", "2b", 0, 0, 0.5], ["S", "8h", 0.1018, 0.699, 0]], "relaxed_in": "r²SCAN+rVV10", "starting_structure": "a calculated one from the Alexandria database"}, "ground_state": {"method": "r²SCAN+rVV10", "program": "dft", "energy_above_hull_meV_per_atom": 1, "magnetic_order": "none"}, "notes_on_the_results": {"notes": ["The plasma frequency is 4.03 eV in the ab plane and 4.56 along c, with a root mean square of 4.21. On their own k-mesh, these sums have 0.42 states per eV and atom at the Fermi level.", "The resistivity times λ is 20.3 × 10⁻¹⁶ Ω m² in the ab plane and 16.0 along c, with a harmonic mean of 18.6."]}, "run_times": {"this_property": ["r²SCAN+rVV10 single point with band energies, 5 runs (10 atoms, 180 k-points): from 13 s (bands at 50 k-points) to 28 s (bands at 320 k-points) on 16 vCPUs, summing to 1.7 min.", "BoltzTraP2, band interpolation and Boltzmann transport, 3 runs (10 atoms, 5 bands): from 4 s (112 irreducible k-points) to 6 s (352 irreducible k-points) on 4 vCPUs (Intel Xeon), summing to 15 s.", "Together these used 28 vCPU-minutes."]}}